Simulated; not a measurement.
{"formula": "Y8AuSe4S3", "space_group": "R-3m", "property": "Mössbauer parameters", "of": {"nucleus": "197Au"}, "method": {"name": "r²SCAN", "program": "dft", "known_error": "In our tests on ten salts, and no alloy, its splittings missed the measured ones by 0.4 mm/s on average, and by as much where they were small."}, "notes": ["The parameters are for atoms at rest. They are calculated with harder PAW data than usual. Velocities are for the γ ray of 77.3 keV.", "Spin–orbit coupling is left out, which can move the gradients at and beside Au. In our tests it moved some heavy elements' by next to nothing, and Bi's in Bi₂Se₃ by over half.", "The line was fitted to shifts from −1.47 to +2.45 mm/s, so one outside that range may be further off."], "caution": "Some of these results are doubtful; see the notes after them.", "structure": {"cell": {"a": 8.045, "c": 19.926}, "sites": [["Y", "6c", 0, 0, 0.2571], ["Y", "18h", 0.1654, 0.8346, 0.5881], ["Au", "3a", 0, 0, 0], ["Se", "3b", 0, 0, 0.5], ["Se", "9d", 0.5, 0, 0.5], ["S", "9e", 0.5, 0, 0]], "relaxed_in": "r²SCAN", "starting_structure": "a calculated one from the Alexandria database"}, "values": {"sites": {"Au": {"isomer_shift_mm_per_s": null, "quadrupole_splitting_mm_per_s": null}}}, "ground_state": {"method": "r²SCAN", "program": "dft", "energy_above_hull_meV_per_atom": 14, "magnetic_order": "none"}, "notes_on_the_results": {"notes": ["At Au the isomer shift comes out as +8.59 mm/s.", "At Au the quadrupole splitting comes out as 0.51 mm/s in size. That isn't given as a value, since a coarser mesh of k-points changes it by 0.24 mm/s.", "The isomer shift is against a source in Pt, from the density at the nucleus by a straight line that is fitted to the measured shifts of 12 sites. It misses those by nearly a fifth of their range, so the shift isn't given as a value."]}, "run_times": {"this_property": ["r²SCAN single point with electric field gradients (16 atoms, 8×8×8 k-mesh, 800 eV cutoff): 48 s on 16 vCPUs (AMD EPYC).", "r²SCAN single point with electric field gradients (16 atoms, 6×6×6 k-mesh, 800 eV cutoff): 57 s on 4 vCPUs (AMD EPYC).", "Together these used 17 vCPU-minutes."]}}